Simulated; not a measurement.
{"guest": "N", "face": "ZrSi₂(021)", "about": "N on the face and between the atoms under it. That bears on whether it gathers at the face of a growing film of ZrSi2, or is buried in it. The face was cut from the crystal with a = 3.70, b = 14.79, c = 3.67 Å, with Si outermost.", "coverage": "6 N atoms in the cell, or 9.8 on each nm². One goes under the face while the others stay on their sites.", "method": "Plane-wave PAW DFT in VASP 6.6.1, with its usual datasets at 450 eV. rev-vdW-DF2 made the structures, from the proposals of the learned potential PET-MAD. RPBE, BEEF-vdW and r²SCAN+rVV10 are single points on those, with all lengths scaled to each one's own lattice. The face is an ideal one, in a small cell with no other defect, and energies are electronic unless they say otherwise. The slab is Zr16Si32, 12.2 Å thick with its lowest 16 atoms held, in a cell of 0.61 nm² by 25.7 Å. Its k-mesh is 3×3 for structures and 4×5 shifted for energies, which are extrapolated from a Gaussian smearing of 0.2 eV, and have a dipole correction. The slab's runs have no spin, and each state was tested for a magnet from one start in rev-vdW-DF2. Against rev-vdW-DF2's, lengths are +0.7% in RPBE, +0.0% in BEEF-vdW, -0.2% in r²SCAN+rVV10. A depth is measured from the surface that a ball of radius 4 Å traces as it rolls over the film's nuclei. An atom is on the face where that is negative, shallow down to 2.58 Å, and deep from there to 5.16 Å.", "search": "PET-MAD relaxed 64 layers on the lone atom's sites, and DFT 2 of them. The layer is the lowest whose atoms all stay apart and on the face. It was then lowered by 1 move of a single atom to a better site on the face. The atom that goes under is PET-MAD's most weakly bound, among those whose removal moves no other by over 0.9 Å, if there are any. PET-MAD relaxed 480 starts of that atom, on the face and under it, and found 113 minima that leave the other atoms on their sites. DFT relaxed the lowest few of each zone, and also started in up to three shallow holes where PET-MAD has no minimum. A zone's state is the lowest that ended there. Any structure in which whole planes of the film had slid was set aside, even if lower, since these values are for the unfaulted film. PET-MAD then tried 96 bands between near minima, and 48 pushes of the atom. A top is the highest saddle that DFT converged on the lowest route that was found between two states, and was followed down on both sides. A route may begin at any site on the face whose depth is less than −0.8 Å, since moves along the face are taken to be easier. A lower state or route may exist, and a hop this near the face needn't have the bulk's barrier. Last, as a test, each buried state with a film atom over 0.6 Å off its clean site was shaken at random, by about 0.08 Å an atom, and relaxed again. One such shake can miss an unstable state.", "known_errors": ["Our check against measurements, mostly quoted ones, had only lone atoms in pure metals, with no halogen and only two on a lattice site. It added the interstitials' zero-point energies. For the deepest H's energy against the enthalpy of solution in the bulk, in 14 cases (H), rev-vdW-DF2 was off by a mean 0.11 eV (24% of their mean size), and by 21% in the changes between them, which met our mark. The first figure is 42% in RPBE, 52% in BEEF-vdW and 23% in r²SCAN+rVV10. For the face's state against the deepest, beside the enthalpy of segregation, in 15 cases (C, S, Si and H), rev-vdW-DF2 was off by a mean 0.29 eV (23% of their mean size), and by 56% in the changes between them, which missed our mark. The first figure is 25% in RPBE, 25% in BEEF-vdW and 30% in r²SCAN+rVV10. Those on a lattice site were off by 0.70 eV (50%) and 0.75 eV (79%), against measurements that we had marked beforehand as weak.", "For the barriers against measured ones, most of which are of diffusion in the bulk and were set beside the inner hop's, in 15 cases (C, H, N and O), rev-vdW-DF2 was off by a mean 0.24 eV (18% of their mean size), and by 34% in the changes between them, which missed our mark. The first figure is 17% in RPBE, 19% in BEEF-vdW and 19% in r²SCAN+rVV10.", "In random samples, the differences between a case's states and tops moved by a mean 0.01 eV (1% of their mean size) and at most 0.10 eV, in 174 cases, with two more k-points each way in rev-vdW-DF2. Lone atoms' formation energies then moved by a mean 0.01 eV (1% of their mean size) and at most 0.14 eV, in 171 cases. The Bader charges' grid wasn't tested.", "Our DFT code, a second code with its own datasets, differed on the energies between states and tops by a mean 0.02 eV (1% of their mean size) and at most 0.14 eV, in 122 cases, and in r²SCAN+rVV10 by a mean 0.02 eV (1% of their mean size) and at most 0.15 eV, in 122 cases. It didn't repeat the formation energies.", "On lattice sites, a larger slab moved those differences in rev-vdW-DF2 by a mean 0.11 eV (13% of their mean size) and at most 0.53 eV, in 18 cases, and the formation energies by a mean 0.09 eV (5% of their mean size) and at most 0.59 eV, in 20 cases.", "Between the atoms, a larger slab moved those differences in rev-vdW-DF2 by a mean 0.08 eV (4% of their mean size) and at most 0.37 eV, in 9 cases, and the formation energies by a mean 0.05 eV (4% of their mean size) and at most 0.20 eV, in 9 cases.", "With three times the starts, on the same potential, 1 of 119 states and 1 of 15 tops were new or over 0.05 eV lower."], "states": {"on the face": {"mean_formation_energy_eV": {"from": "NH3 less 3/2 H2, in the gas", "rev-vdW-DF2": -0.13, "RPBE": 0.33, "BEEF-vdW": 0.02, "r²SCAN+rVV10": -0.06, "range": "0.46 eV, 341% of their mean size", "signs": "differ"}, "in_rev-vdW-DF2": {"depth_Å": -0.58, "height_over_the_clean_face's_outermost_atoms_Å": -0.31, "nearest_neighbours_Å": {"Si": [1.7, 1.83], "Zr": [2.18]}, "nearest_other_guest_Å": 2.89, "bader_charge_e": -2.01, "largest_move_of_a_film_atom_Å": 1.22, "strain_energy_of_the_film_without_its_guests_on_the_structures_mesh_eV": 5.06, "wavenumbers_cm-1": "298 405 752", "it_and_its_neighbours_Å": "N 0.00 0.00 -0.31; Si -0.87 -1.36 0.22; Si -0.25 1.20 -1.66; Zr 2.11 -0.32 -0.80; N 3.63 0.81 0.12; N -2.58 -1.14 0.29; N 2.76 -1.84 0.49; N 3.05 3.54 0.36; N -2.84 2.56 -0.03"}}, "shallow": {"energy_over_that_on_the_face_eV": {"rev-vdW-DF2": 0.1, "RPBE": 0.24, "BEEF-vdW": 0.21, "r²SCAN+rVV10": 0.19, "range": "0.14 eV, 76% of their mean size", "signs": "agree"}, "in_rev-vdW-DF2": {"depth_Å": 0.22, "height_over_the_clean_face's_outermost_atoms_Å": -0.57, "nearest_neighbours_Å": {"Si": [1.83, 1.85, 1.85], "Zr": [2.26]}, "nearest_other_guest_Å": 2.73, "bader_charge_e": -2.18, "largest_move_of_a_film_atom_Å": 1.24, "strain_energy_of_the_film_without_its_guests_on_the_structures_mesh_eV": 4.85, "wavenumbers_cm-1": "376 463 627", "it_and_its_neighbours_Å": "N 0.00 0.00 -0.57; Si -0.63 1.52 0.25; Si 0.59 -1.67 -0.03; Si 0.94 -0.21 -2.15; Zr -1.97 -0.84 -1.27; N 3.84 3.03 0.12; N -2.37 1.09 0.24; N 3.00 0.28 0.45; N -3.44 -1.44 0.37; N -0.93 -2.50 0.01"}}, "deep": {"energy_over_that_on_the_face_eV": {"rev-vdW-DF2": 1.79, "RPBE": 1.98, "BEEF-vdW": 2.06, "r²SCAN+rVV10": 2.06, "range": "0.27 eV, 14% of their mean size", "signs": "agree"}, "in_rev-vdW-DF2": {"depth_Å": 3.23, "height_over_the_clean_face's_outermost_atoms_Å": -3.3, "nearest_neighbours_Å": {"Si": [1.85, 1.86], "Zr": [2.15, 2.2, 2.25]}, "nearest_other_guest_Å": 3.94, "bader_charge_e": -2.05, "largest_move_of_a_film_atom_Å": 1.24, "strain_energy_of_the_film_without_its_guests_on_the_structures_mesh_eV": 4.95, "wavenumbers_cm-1": "451 530 557", "it_and_its_neighbours_Å": "N 0.00 0.00 -3.30; Si 0.41 -1.80 -3.26; Si -0.32 1.83 -3.24; Zr -0.08 -0.04 -1.16; Zr 1.68 0.40 -4.66; Zr -1.96 -0.39 -4.32; N -0.95 -3.48 0.25; N -0.27 1.84 0.26; N -3.44 1.16 0.52; N -1.52 -0.64 0.54; N 1.03 -1.70 0.11"}}}, "barriers": {"rates": "By transition-state theory for one atom, at kT/h over the highest in free energy of the top and the two states, with no tunnelling or count of equivalent paths. Only that atom vibrates, harmonically and as in rev-vdW-DF2, with modes under 50 cm⁻¹ raised to that. At a top it has the two modes across its own motion.", "°C": [200, 300, 400], "from the face to the shallow state": {"route": "PET-MAD's route has 5 saddles, of which DFT tried the highest 4. DFT tried the tops of 2 routes.", "inward": {"barrier_eV": {"rev-vdW-DF2": 0.45, "RPBE": 0.51, "BEEF-vdW": 0.5, "r²SCAN+rVV10": 0.56, "range": "0.11 eV, 22% of their mean size"}, "rev-vdW-DF2_zero_point_change_to_the_top_eV": -0.02, "rev-vdW-DF2_prefactor_at_300_°C_per_s": "6.3e+12", "log10_rate_constant_per_s": {"rev-vdW-DF2": [8.2, 9.0, 9.6], "RPBE": [7.5, 8.5, 9.1], "BEEF-vdW": [7.6, 8.6, 9.2], "r²SCAN+rVV10": [7.0, 8.1, 8.8], "range": [1.2, 0.9, 0.8]}}, "outward": {"no_single_barrier_or_rate": "In rev-vdW-DF2 on the structures' mesh, the route passes a minimum 0.37 eV under this state, at a depth of 0.1 Å, from which it has to climb 0.68 eV. That minimum would hold the atom, and the top's height wouldn't give the time that this way takes.", "top_over_this_state_eV": {"rev-vdW-DF2": 0.34, "RPBE": 0.28, "BEEF-vdW": 0.29, "r²SCAN+rVV10": 0.37, "range": "0.09 eV, 28% of their mean size"}}, "top_in_rev-vdW-DF2": {"depth_Å": 0.22, "height_over_the_clean_face's_outermost_atoms_Å": -0.74, "nearest_neighbours_Å": {"Si": [1.73, 1.87], "Zr": [2.18]}, "nearest_other_guest_Å": 2.81, "bader_charge_e": -1.98, "largest_move_of_a_film_atom_Å": 1.18, "strain_energy_of_the_film_without_its_guests_on_the_structures_mesh_eV": 5.31, "wavenumbers_cm-1": "401 756", "it_and_its_neighbours_Å": "N 0.00 0.00 -0.74; Si -1.17 0.52 0.42; Si 0.35 -1.48 -1.83; Zr 2.12 0.49 -0.82; N 3.59 1.57 0.20; N -2.62 -0.41 0.20; N 2.70 -1.08 0.48; N -3.81 -2.87 0.43; N -1.28 -3.80 0.02"}, "minima_on_its_two_sides_in_rev-vdW-DF2": {"outer": {"is": "shallow", "depth_Å": 0.41, "eV_against_the_top_on_the_structures_mesh": -0.06}, "inner": {"is": "with one of the layer's guests under the face", "depth_Å": 0.11, "eV_against_the_top_on_the_structures_mesh": -0.68}}}, "from the shallow state to the deep state": {"route": "PET-MAD's route has 3 saddles, of which DFT tried the highest 2.", "inward": {"barrier_eV": {"rev-vdW-DF2": 2.21, "RPBE": 2.25, "BEEF-vdW": 2.37, "r²SCAN+rVV10": 2.48, "range": "0.27 eV, 12% of their mean size"}, "rev-vdW-DF2_zero_point_change_to_the_top_eV": -0.02, "rev-vdW-DF2_prefactor_at_300_°C_per_s": "7.7e+12", "log10_rate_constant_per_s": {"rev-vdW-DF2": [-10.5, -6.4, -3.5], "RPBE": [-10.8, -6.6, -3.7], "BEEF-vdW": [-12.1, -7.7, -4.7], "r²SCAN+rVV10": [-13.3, -8.7, -5.5], "range": [2.8, 2.3, 2.0]}}, "outward": {"barrier_eV": {"rev-vdW-DF2": 0.53, "RPBE": 0.5, "BEEF-vdW": 0.52, "r²SCAN+rVV10": 0.61, "range": "0.11 eV, 20% of their mean size"}, "rev-vdW-DF2_zero_point_change_to_the_top_eV": -0.03, "rev-vdW-DF2_prefactor_at_300_°C_per_s": "8.7e+12", "log10_rate_constant_per_s": {"rev-vdW-DF2": [7.6, 8.5, 9.2], "RPBE": [7.9, 8.8, 9.5], "BEEF-vdW": [7.6, 8.6, 9.3], "r²SCAN+rVV10": [6.7, 7.8, 8.6], "range": [1.2, 1.0, 0.9]}}, "top_in_rev-vdW-DF2": {"depth_Å": 2.89, "height_over_the_clean_face's_outermost_atoms_Å": -2.95, "nearest_neighbours_Å": {"Si": [1.89, 1.93], "Zr": [2.1, 2.14]}, "nearest_other_guest_Å": 3.57, "bader_charge_e": -1.97, "largest_move_of_a_film_atom_Å": 1.26, "strain_energy_of_the_film_without_its_guests_on_the_structures_mesh_eV": 5.62, "wavenumbers_cm-1": "399 674", "it_and_its_neighbours_Å": "N 0.00 0.00 -2.95; Si -0.15 -1.86 -3.23; Si -0.85 1.71 -3.21; Zr -0.81 -0.11 -1.02; Zr 1.11 0.29 -4.75; N -1.64 -3.53 0.19; N -1.00 1.72 0.34; N -4.13 1.07 0.49; N -2.25 -0.77 0.62; N 0.33 -1.77 0.14"}, "minima_on_its_two_sides_in_rev-vdW-DF2": {"outer": {"is": "with one of the layer's guests under the face", "depth_Å": 2.58, "eV_against_the_top_on_the_structures_mesh": -0.92}, "inner": {"is": "deep", "depth_Å": 3.24, "eV_against_the_top_on_the_structures_mesh": -0.53}}}}, "doubts": ["Some of these results are doubtful; see the notes after them."], "notes_on_the_results": {"doubts": ["The layer has rebuilt the face, with one of the film's atoms 1.2 Å off its clean site. The film's sites are counted from that form, and other such forms may be lower.", "The shallow state isn't the lowest that was found. A structure with one of the layer's guests under the face lies 0.37 eV lower, in rev-vdW-DF2 on the structures' mesh, and such structures weren't sought for themselves."]}, "run_times": ["rev-vdW-DF2 single points on a crystal at several volumes in VASP (6 atoms): 877 s on 16 vCPUs (AMD EPYC).", "RPBE single points on a crystal at several volumes in VASP (6 atoms): 248 s on 16 vCPUs (Intel Xeon).", "BEEF-vdW single points on a crystal at several volumes in VASP (6 atoms): 932 s on 16 vCPUs (Intel Xeon).", "r²SCAN+rVV10 single points on a crystal at several volumes in VASP (6 atoms): 2,069 s on 16 vCPUs (AMD EPYC).", "a search with the learned potential PET-MAD, 11 runs (48 to 54 atoms): 18 to 4,142 s each on 16 vCPUs (AMD EPYC, Intel Xeon).", "rev-vdW-DF2 relaxation of a slab in VASP, with the learned potential PET-MAD choosing the steps, 24 runs (48 to 54 atoms): 374 to 3,014 s each on 16 vCPUs (AMD EPYC, Intel Xeon).", "rev-vdW-DF2 single point on a slab in VASP, with Bader's charges by critic2, 9 runs (48 to 54 atoms): 431 to 773 s each on 16 vCPUs (AMD EPYC, Intel Xeon).", "RPBE, BEEF-vdW and r²SCAN+rVV10 single points on a slab in VASP, 6 runs (48 to 54 atoms): 1,220 to 3,086 s each on 16 vCPUs (AMD EPYC, Intel Xeon).", "rev-vdW-DF2 test for spin in VASP (48 atoms): 939 s on 16 vCPUs (AMD EPYC).", "rev-vdW-DF2 test for spin, force constants of a guest, and single point without it in VASP, 6 runs (54 atoms): 1,277 to 3,718 s each on 16 vCPUs (AMD EPYC).", "rev-vdW-DF2 search for a saddle in VASP, with the learned potential PET-MAD choosing the steps, 7 runs (54 atoms): 1,083 to 3,712 s each on 16 vCPUs (AMD EPYC).", "rev-vdW-DF2 band between two minima in VASP, with the learned potential PET-MAD choosing the steps, 2 runs (54 atoms): 3,250 to 5,387 s each on 32 vCPUs (AMD EPYC).", "rev-vdW-DF2 relaxations from a saddle's two sides in VASP, with the learned potential PET-MAD choosing the steps, 2 runs (54 atoms): 2,261 to 2,371 s each on 16 vCPUs (AMD EPYC).", "rev-vdW-DF2 relaxation of a molecule, and its single points in four functionals, in VASP, 2 runs (2 to 4 atoms): 132 to 197 s each on 16 vCPUs (AMD EPYC, Intel Xeon)."]}